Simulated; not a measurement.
{"formula": "Sr3YZn4", "space_group": "P4/mmm", "property": "electric field gradients and quadrupole couplings", "method": {"name": "r²SCAN", "program": "dft", "known_error": "In our tests on 74 crystals, 83 quadrupole couplings of various elements lay typically 10% from the measured ones, and within 25% four times in five, though small ones can be far off."}, "notes": ["The gradients are for atoms at rest. Vzz is the tensor's principal value of largest size. A coupling is the size of eQVzz/h, for the isotope's tabulated quadrupole moment Q (Stone, IAEA, INDC(NDS)-0833, 2021). A site's number counts its element's sites in the structure's order."], "caution": "Some of these results are doubtful; see the notes after them.", "structure": {"cell": {"a": 3.793, "c": 15.192}, "sites": [["Sr", "1a", 0, 0, 0], ["Sr", "2g", 0, 0, 0.26], ["Y", "1b", 0, 0, 0.5], ["Zn", "2h", 0.5, 0.5, 0.1284], ["Zn", "2h", 0.5, 0.5, 0.4016]], "relaxed_in": "r²SCAN", "starting_structure": "a calculated one from the Alexandria database"}, "values": {"sites": {"Sr1": {"Vzz_1e21_V_per_m2": -0.7, "asymmetry": 0.0, "isotope": "87Sr", "quadrupole_coupling_size_MHz": 5.18, "highest_NQR_line_MHz": 0.864}, "Sr2": {"Vzz_1e21_V_per_m2": -1.45, "asymmetry": 0.0, "isotope": "87Sr", "quadrupole_coupling_size_MHz": 10.7, "highest_NQR_line_MHz": 1.78}, "Y": {"Vzz_1e21_V_per_m2": 6.76, "asymmetry": 0.0}, "Zn1": {"Vzz_1e21_V_per_m2": 0.02}, "Zn2": {"Vzz_1e21_V_per_m2": -0.34, "asymmetry": 0.0, "Vzz_axis": "along c (towards a neighbouring Zn)", "isotope": "67Zn", "quadrupole_coupling_size_MHz": 1.01, "highest_NQR_line_MHz": 0.304}}}, "ground_state": {"method": "r²SCAN", "program": "dft", "energy_above_hull_meV_per_atom": 69, "magnetic_order": "none"}, "notes_on_the_results": {"notes": ["At Zn1, a coarser mesh of k-points changes the gradient by 39%.", "At Zn2, a coarser mesh of k-points changes the gradient by 11%.", "At Sr1, Sr2 and Y, a coarser mesh of k-points may change the gradient by up to a quarter, or by 0.04 × 10²¹ V/m² where it is small.", "At Zn1 the asymmetry comes out as 0.00, with Vzz along c, and 67Zn's coupling and highest NQR line as 0.07 and 0.021 MHz. Only Vzz is given as a value, and it shows only that the gradient is near zero, since in a metal so small a one may be mostly the k-mesh's noise."]}, "run_times": {"this_property": ["r²SCAN single point with electric field gradients (8 atoms, 1,800 k-points): 16 s on 16 vCPUs (AMD EPYC).", "r²SCAN single point with electric field gradients (8 atoms, 864 k-points): 23 s on 4 vCPUs (AMD EPYC).", "Together these used 5.8 vCPU-minutes."]}}